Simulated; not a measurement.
{"formula": "C5H6F6O2", "space_group": "P1", "property": "spin–orbit splittings at the band edges", "method": {"name": "r²SCAN with spin–orbit coupling", "program": "dft", "known_error": "In our tests on 11 semiconductors with no atom heavier than tellurium, r²SCAN's split-off energies were typically 5% under the measured ones (in Carrier and Wei, arXiv:cond-mat/0403409), while its gaps are usually too narrow, and its spin splittings have had only one test against measurement (Sakano et al., arXiv:1205.3005)."}, "notes": ["The bands, and so the gap, were made self-consistent with spin–orbit coupling, with no atom moved.", "Coordinates of k are in the reciprocal axes of the conventional cell.", "The remaining notes are on the crystal's structure and ground state.", "In a crystal of molecules, the gap in r²SCAN+rVV10 was typically 35 to 45% narrower than by G₀W₀ in our tests."], "values": {"r²SCAN_gap_without_the_coupling_eV": 6.41, "r²SCAN_gap_with_the_coupling_eV": 6.41, "valence_top_at": "zone-boundary point k = (0, 0.5, 0)", "conduction_bottom_at": "Γ", "valence_spin_splitting_meV": 0, "valence_spin_splitting_coefficient_α_eV_Å": "under 0.05", "conduction_spin_splitting_meV": 0, "conduction_spin_splitting_coefficient_α_eV_Å": "under 0.05"}, "structure": {"cell": {"a": 4.724, "b": 5.581, "c": 13.094, "alpha": 84.44, "beta": 88.03, "gamma": 87.24}, "sites": [["C", "1a", 0, 0, 0], ["C", "1a", 0.052, 0.9573, 0.1163], ["C", "1a", 0.2053, 0.7174, 0.1474], ["C", "1a", 0.2722, 0.7271, 0.6497], ["C", "1a", 0.4075, 0.9656, 0.6179], ["C", "1a", 0.4795, 0.0036, 0.5016], ["C", "1a", 0.568, 0.2564, 0.4573], ["C", "1a", 0.6892, 0.2613, 0.348], ["C", "1a", 0.7849, 0.2691, 0.8503], ["C", "1a", 0.9029, 0.2576, 0.9574], ["H", "1a", 0.0664, 0.6246, 0.2867], ["H", "1a", 0.0814, 0.5742, 0.123], ["H", "1a", 0.075, 0.721, 0.6095], ["H", "1a", 0.3869, 0.6399, 0.79], ["H", "1a", 0.4131, 0.712, 0.1088], ["H", "1a", 0.4181, 0.5824, 0.6273], ["H", "1a", 0.5373, 0.1813, 0.3015], ["H", "1a", 0.5614, 0.5845, 0.2924], ["H", "1a", 0.5913, 0.1701, 0.8541], ["H", "1a", 0.8869, 0.1528, 0.3478], ["H", "1a", 0.8981, 0.591, 0.795], ["H", "1a", 0.941, 0.1813, 0.8007], ["O", "1a", 0.2134, 0.7065, 0.7564], ["O", "1a", 0.2398, 0.6932, 0.2546], ["O", "1a", 0.7441, 0.4991, 0.3096], ["O", "1a", 0.7198, 0.5098, 0.8133], ["F", "1a", 0.1321, 0.3985, 0.9548], ["F", "1a", 0.1985, 0.143, 0.1448], ["F", "1a", 0.2362, 0.154, 0.6446], ["F", "1a", 0.2433, 0.9393, 0.9488], ["F", "1a", 0.2498, 0.9497, 0.4504], ["F", "1a", 0.3341, 0.4096, 0.4586], ["F", "1a", 0.6525, 0.974, 0.6695], ["F", "1a", 0.6932, 0.8425, 0.4812], ["F", "1a", 0.7086, 0.3464, 0.0246], ["F", "1a", 0.7572, 0.335, 0.5211], ["F", "1a", 0.801, 0.8469, 0.9785], ["F", "1a", 0.7949, 0.9657, 0.1669]], "relaxed_in": "r²SCAN+rVV10", "starting_structure": "a measured one from the Crystallography Open Database"}, "ground_state": {"method": "r²SCAN+rVV10", "program": "dft", "energy_above_hull_meV_per_atom": 245, "magnetic_order": "none"}, "notes_on_the_results": {"notes": ["Without the coupling, neither edge is a threefold level that lies clear of the other bands, so no split-off energy is given.", "Spins at the valence edge: the band's two branches lie within 1 meV of each other. Near the zone-boundary point k = (0, 0.5, 0) they have no splitting that is linear in k, or one with a coefficient under 0.05 eV Å.", "Spins at the conduction edge: the band's two branches lie within 1 meV of each other. Near Γ they have no splitting that is linear in k, or one with a coefficient under 0.05 eV Å.", "The remaining notes are on the crystal's structure and ground state.", "Its volume ends 7% smaller than in the measured structure from which it began. The calculation leaves out thermal and zero-point expansion."]}, "run_times": {"this_property": ["r²SCAN single point, 2 runs (38 atoms): 8 s (32 k-points) and 25 s (120 k-points) on 16 vCPUs (Intel Xeon).", "r²SCAN single point with band energies, 2 runs (38 atoms, 32 k-points): 17 s (bands at 14 k-points) and 33 s (bands at 103 k-points) on 16 vCPUs.", "r²SCAN+SOC single point with band energies (38 atoms, 32 k-points, with a search for the band edges): 14 min on 16 vCPUs (Intel Xeon).", "Together these used 4.1 vCPU-hours."]}}